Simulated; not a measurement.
{"formula": "Sr2Pd4Ga3", "space_group": "Cmce", "property": "orbital make-up of the electronic states", "method": {"name": "r²SCAN, with Löwdin's projections of the states", "program": "our DFT code", "known_error": "In our tests on 61 crystals, our DFT code and VASP agreed within 0.05 eV on a centre and 1 point on a share nine times in ten, but another choice of orbitals often changes a share by 10 to 60% of itself, and typically moves a centre by 0.1 eV, or by 0.3 for an early metal's d and 0.7 for a metal's p."}, "notes": ["Our DFT code projects the states on free atoms' orbitals, made orthogonal by Löwdin's method, and our own script averages over energy, so counts and shares are approximate.", "A shell's centre is the mean energy of the middle 80% of its filled states, over all its element's atoms, and its marks are the means around their 10% and 90% points. Its count includes its share of the bonds, so a formally empty shell has one too.", "Energies are from the Fermi level, and states are counted down to −12 eV, or −17 for Ga 4s and Ga 4p. A shell may have gaps between its marks, so its centre is a mean and needn't be a level. Weight in a distant band can pull a mark far out, and the centre too.", "Densities of states are of both spins, and are converged to about 5%, except beside narrow peaks and in dips. Those at the Fermi level are averaged over about 0.1 eV, so beside a steep edge they take in its tail.", "The rest of the states lies in shells that aren't named, such as most elements' outer s, or in no orbital, as between the atoms. Most metals' empty p shells aren't projected on, so their neighbours' counts and shares take in part of that weight.", "The empty d shell of Sr is projected on for the shares, and not for the counts.", "The d shell of Sr is wide enough to take in part of the neighbours' states, so its weight at the Fermi level can be too high."], "structure": {"cell": {"a": 5.747, "b": 15.759, "c": 7.649}, "sites": [["Sr", "8f", 0, 0.1079, 0.4127], ["Pd", "8e", 0.25, 0.4346, 0.25], ["Pd", "8f", 0, 0.186, 0.0157], ["Ga", "4a", 0, 0, 0], ["Ga", "8e", 0.25, 0.2718, 0.25]], "relaxed_in": "r²SCAN", "starting_structure": "a calculated one from the Alexandria database"}, "values": {"filled_shells": {"Pd 4d": {"electrons_per_atom": 9.4, "centre_eV": -3.26, "lower_mark_eV": -4.4, "upper_mark_eV": -2.2}, "Ga 4s": {"electrons_per_atom": 1.3, "centre_eV": -6.53, "lower_mark_eV": -8.5, "upper_mark_eV": -1.6}, "Ga 4p": {"electrons_per_atom": 2.3, "centre_eV": -2.81, "lower_mark_eV": -5.6, "upper_mark_eV": -0.4}}, "states_at_the_fermi_level_per_eV_per_atom": 0.4, "mean_states_per_eV_per_atom_in_ranges_from_the_fermi_level": {"−1.5 to 0 eV": 0.36, "−0.3 to 0 eV": 0.4, "0 to 0.3 eV": 0.41, "0 to 1.5 eV": 0.41}, "shares_at_the_fermi_level_percent": {"Ga 4p": 41, "Pd 4d": 22, "Sr 4d": 19, "Ga 4s": 6, "the rest": 13}, "states_at_the_fermi_level_per_eV_per_atom_of_its_element": {"Sr 4d": 0.34, "Pd 4d": 0.2, "Ga 4s": 0.067, "Ga 4p": 0.5}}, "ground_state": {"method": "r²SCAN", "program": "our DFT code", "energy_above_hull_meV_per_atom": 62, "magnetic_order": "none"}, "notes_on_the_results": {"notes": ["Within 1.5 eV of the Fermi level the density of states, per eV and atom and averaged over about 0.1 eV, is highest (0.47) at +0.35 eV. Within 1.5 eV of the Fermi level it is lowest (0.27) at −0.60 eV."]}, "run_times": {"this_property": ["Our DFT code, r²SCAN single point with density of states, 2 runs (18 atoms, 245 k-points, 1,296-point k-mesh for the density of states): 2.3 min each on 16 vCPUs (Intel Xeon).", "Of these, the runs added for the analysis of the shells (methods run: r²SCAN) used 37 vCPU-minutes.", "Of these, the runs added for the analysis of the Fermi level (methods run: r²SCAN) used 36 vCPU-minutes.", "A calculation may also rest on runs that weren't added for it."]}}